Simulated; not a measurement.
{"formula": "NaFeCrF6", "space_group": "P321", "property": "orbital make-up of the electronic states", "method": {"name": "r²SCAN+U (U = 2.5 eV on Fe and 1 eV on Cr), with Löwdin's projections of the states", "program": "our DFT code", "known_error": "In our tests on eleven compounds of Cr to Ni, VASP's U, which acts on other orbitals than our DFT code's, gave the d states 1 to 9 points more of the valence edge, in one made the lowest empty state another band's, and moved the d states' centre up by up to 0.4 eV and the anion's p down by up to 0.6 in the five where those were compared, while another choice of orbitals often changes a share by 10 to 60% of itself."}, "notes": ["Our DFT code projects the states on free atoms' orbitals, made orthogonal by Löwdin's method, and our own script averages over energy, so counts and shares are approximate.", "A shell's centre is the mean energy of the middle 80% of its filled states, over all its element's atoms, and its marks are the means around their 10% and 90% points. Its count includes its share of the bonds, so a formally empty shell has one too.", "What a shell has below the lowest energy that is counted, as in the 2s bands of N, O and F, is left out, so its count can be short.", "Energies are from the valence-band top, and states are counted down to −12 eV. A shell may have gaps between its marks, so its centre is a mean and needn't be a level. Weight in a distant band can pull a mark far out, and the centre too.", "The U lowers the filled states of the shell that it acts on and raises the empty ones, so these figures depend on its size.", "The shares of the highest filled and the lowest empty state are means over any states that are degenerate with them. Those within 0.3 eV can differ, since a flatter band nearby can outweigh that state.", "The rest of the states lies in shells that aren't named, such as most elements' outer s, or in no orbital, as between the atoms. Most metals' empty p shells aren't projected on, so their neighbours' counts and shares take in part of that weight.", "The remaining notes are on the crystal's structure and ground state.", "In our tests on five chlorides and bromides, the gap in r²SCAN with a U was up to 1.5 eV too narrow. We have tested no fluoride, whose gap may be several eV too narrow.", "r²SCAN+U can choose the wrong magnetic order, or give one to a crystal that really has none."], "caution": "The crystal's structure or ground state is in some doubt; see the notes after the results.", "structure": {"cell": {"a": 8.948, "c": 4.876}, "sites": [["Na", "3e", 0.3676, 0, 0], ["Fe", "3f", 0.698, 0, 0.5], ["Cr", "1a", 0, 0, 0], ["Cr", "2d", "1/3", "2/3", 0.5038], ["F", "6g", 0.1024, 0.9016, 0.2297], ["F", "6g", 0.1274, 0.5887, 0.29], ["F", "6g", 0.2278, 0.459, 0.7171]], "relaxed_in": "r²SCAN+U (U = 2.5 eV on Fe and 1 eV on Cr)", "starting_structure": "a guess, made by putting other elements into another crystal's structure, and relaxing or resizing it with learned potentials"}, "values": {"filled_shells": {"Fe 3d": {"electrons_per_atom": 6.1, "centre_eV": -3.35, "lower_mark_eV": -6.5, "upper_mark_eV": -0.3}, "Cr 3d": {"electrons_per_atom": 3.9, "centre_eV": -3.51, "lower_mark_eV": -6.7, "upper_mark_eV": -1.5}, "F 2p": {"electrons_per_atom": 5.7, "centre_eV": -5.22, "lower_mark_eV": -6.7, "upper_mark_eV": -3.6}}, "shares_within_0.3_eV_of_the_valence_band_top_percent": {"Fe 3d": 93, "F 2p": 6, "Cr 3d": 1}, "shares_within_0.3_eV_of_the_conduction_band_bottom_percent": {"Cr 3d": 71, "F 2p": 16, "Fe 3d": 6, "the rest": 7}, "shares_of_the_highest_filled_state_percent": {"Fe 3d": 92, "F 2p": 7, "Cr 3d": 1}, "shares_of_the_lowest_empty_state_percent": {"Cr 3d": 70, "F 2p": 15, "Fe 3d": 7, "the rest": 7}, "other_spins_edge_below_the_valence_band_top_eV": 1.43, "other_spins_edge_above_the_conduction_band_bottom_eV": 0.32, "top_and_bottom_have_opposite_spins": false}, "ground_state": {"method": "r²SCAN+U", "program": "our DFT code", "energy_above_hull_meV_per_atom": 1, "magnetic_order": "ferrimagnetic"}, "notes_on_the_results": {"notes": ["The remaining notes are on the crystal's structure and ground state.", "The electrons with a U may settle in several states, and this is the lowest that a search found in this cell."]}, "run_times": {"this_property": ["Our DFT code, r²SCAN+U single point with density of states (27 atoms, 80 k-points, 588-point k-mesh for the density of states, spin-polarised): 2.5 min on 16 vCPUs (Intel Xeon)."]}}